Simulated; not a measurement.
{"formula": "Cs2PbZnBr6", "space_group": "Fm-3m", "property": "Bader charges", "method": {"name": "r²SCAN+rVV10, with Bader's analysis of the density", "program": "our DFT code", "known_error": "In our tests on over 100 crystals, our DFT code's and VASP's mean charges of an element differed by 0.01 e in the median, and by about 0.3 e at most, in perchlorates, where our DFT code's match a calculation with all the electrons."}, "notes": ["A Bader charge is not an oxidation state: in a salt it's usually smaller, and in an alloy it also counts how the atoms share the space.", "Our own script averages the atoms' charges, and gives any maximum of the density on a bond between two like atoms of a non-metal or metalloid to those atoms.", "The values leave out spin–orbit coupling.", "The remaining notes are on the crystal's structure and ground state.", "Without spin–orbit coupling, the gap in r²SCAN+rVV10 of a halide of Tl or Pb is typically about 10% too narrow.", "With spin–orbit coupling a gap in r²SCAN+rVV10 is usually too narrow, so it needn't be nearer the real one than the gap without."], "values": {"mean_charges_e": {"Cs": 0.87, "Pb": 1.2, "Zn": 1.1, "Br": -0.67}, "mean_basin_volumes_Å3": {"Cs": 40.0, "Pb": 23.6, "Zn": 11.4, "Br": 37.8}}, "structure": {"cell": {"a": 11.102}, "sites": [["Cs", "8c", 0.25, 0.25, 0.25], ["Pb", "4a", 0, 0, 0], ["Zn", "4b", 0.5, 0.5, 0.5], ["Br", "24e", 0.2656, 0, 0]], "relaxed_in": "r²SCAN+rVV10", "starting_structure": "a calculated one from the Alexandria database"}, "ground_state": {"method": "r²SCAN+rVV10", "program": "our DFT code", "energy_above_hull_meV_per_atom": 48, "magnetic_order": "none"}, "run_times": {"this_property": ["Our DFT code, r²SCAN+rVV10 single point with Bader charges (10 atoms, 5×5×5 k-mesh): 12 s on 4 vCPUs (AMD EPYC)."]}}